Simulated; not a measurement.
{"formula": "Mg2SnO4", "space_group": "Imma", "property": "doping limits", "method": {"name": "r²SCAN supercells of the charged native defects, at one k-point, corrected for their size, and set against HSE06's band edges", "program": "VASP 6.6.1, with our DFT code for the band edges and the permittivity, and pydefect 0.10.1 for the correction", "known_error": "Where two crystals' limits differed by 0.75 eV or more, the one with the lower value had reached the higher measured carrier density in 26 of 26 p-type pairs, mostly against three oxides, and 36 of 47 n-type ones, and in wide gaps the limits can be too hopeful by 0.7 eV or more."}, "notes": ["The limits are from vacancies of Mg, Sn and O; interstitial Mg, Sn and O; the antisites O on Mg, O on Sn, Mg on O, Sn on O, Sn on Mg and Mg on Sn. Net charges are in brackets, with any spin. With its electrons paired, each is taken at its usual charges, or, if it has none, at growing charges of both signs, up to one that is too great for it, and beyond 4 only as far as its ions' full charges lead. Unpaired electrons are tried where one of those states has a level for them. A listed state needn't be the defect's stable one anywhere in the gap, and at a high charge may include carriers that the host traps beside it. The supercell has 84 atoms, and its images lie 10.5 Å apart. There, at one mean-value k-point, away from Γ, VASP relaxed 100 defect structures with PBEsol, and then, with r²SCAN, each defect's best at each charge that it held. A relaxation stops, often at its first step in the second functional, once it is predicted to gain under 4 meV more in the first or 8 meV in the second, and that gain is counted. One that runs out of steps may have up to 50 meV left. The size correction (after Kumagai and Oba) uses a static permittivity of 7.5 to 8.8 by axis.", "A limit is the Fermi level at which the first of these native defects costs nothing, and says nothing of whether a dopant dissolves or is shallow.", "The remaining notes are on the crystal's structure and ground state.", "The gap in r²SCAN is typically 20 to 30% too narrow, by our tests."], "caution": "Some of these results are doubtful; see the notes after them.", "values": {"host_band_gap_eV": 4.48, "p_type_limit_above_valence_band_eV": 1.79, "n_type_limit_below_conduction_band_eV": -0.02, "growth_for_these_limits": "the best for each doping"}, "structure": {"cell": {"a": 6.046, "b": 6.216, "c": 8.596}, "sites": [["Mg", "4c", 0.25, 0.25, 0.25], ["Mg", "4e", 0, 0.25, 0.6371], ["Sn", "4a", 0, 0, 0], ["O", "8h", 0, 0.0181, 0.2357], ["O", "8i", 0.2334, 0.25, 0.0037]], "relaxed_in": "r²SCAN", "starting_structure": "a calculated one from the Materials Project"}, "ground_state": {"method": "r²SCAN", "program": "our DFT code", "energy_above_hull_meV_per_atom": 10, "magnetic_order": "none"}, "notes_on_the_results": {"notes": ["Aligned by the mean electrostatic potential, HSE06's valence-band top lies 0.81 eV below r²SCAN's, and its conduction-band bottom 0.20 eV above r²SCAN's, whose gap is 3.47 eV with the supercell's settings. These values leave out spin–orbit coupling, which hardly changes the ground state's gap. The chemical potentials are bounded by the crystal's competing phases, calculated in our DFT code with r²SCAN at 0 K, and by O₂ at 1000 K and 1 bar, with free energies from CODATA and the NIST-JANAF tables. Any lower form of its own formula is ignored.", "p-type limit: 1.79 eV, counted from the valence-band top into the gap. With the Fermi level there, Sn on Mg (2+) costs nothing. This is in the growth that favours p-type doping most, with chemical potentials, counted from the elements at 0 K, of −4.85 eV for Mg, −3.41 eV for Sn and −1.10 eV for O, in equilibrium with O₂ gas at 1000 K and 1 bar and solid MgO from the Materials Project.", "In that growth, with the Fermi level at the valence-band top, the formation energies, in the order in which the donors would pin it, are −3.57 eV for Sn on Mg (2+), −1.31 eV for the O vacancy (2+), −1.26 eV for interstitial Mg (2+), −1.66 eV for Mg on O (4+), −1.41 eV for Sn on O (4+), −1.04 eV for interstitial Sn (4+), −0.58 eV for Sn on O (5+, spin 1/2), 0.02 eV for Sn on O (6+), 0.15 eV for Mg on O (3+, spin 1/2), 0.20 eV for interstitial Sn (3+, spin 1/2), 1.39 eV for Sn on O (3+, spin 1/2), 0.66 eV for Sn on Mg (+, spin 1/2), 2.13 eV for Mg on O (2+), 1.15 eV for the O vacancy (+, spin 1/2), 2.49 eV for interstitial Sn (2+), 4.39 eV for O on Mg (2+), 4.53 eV for Sn on O (2+), 4.85 eV for O on Mg (+, spin 1/2) and 7.18 eV for O on Sn (+, spin 3/2). Where a defect costs more at a greater charge, by these energies it never takes that charge with the Fermi level in the gap. Sn on Mg (2+) has 6 O at 2.07 to 2.10 Å, where Mg had 6 O at 2.09 to 2.12 Å.", "n-type limit: −0.02 eV, counted from the conduction-band bottom into the gap, and so inside the band. Only with the Fermi level there would Mg on Sn (2−) cost nothing. In a gap this wide, the error in that edge leaves it open whether n-type doping is hindered. This is in the growth that favours n-type doping most, with chemical potentials, counted from the elements at 0 K, of −3.15 eV for Mg, 0.00 eV for Sn and −2.80 eV for O, in equilibrium with elemental Sn and solid SnO₂ from the Materials Project.", "In that growth, with the Fermi level at the conduction-band bottom, the formation energies, in the order in which the acceptors would pin it, are 0.05 eV for Mg on Sn (2−), 1.25 eV for the Mg vacancy (2−), 4.46 eV for the Sn vacancy (4−), 5.97 eV for O on Mg (4−), 3.54 eV for interstitial O (2−), 5.91 eV for O on Mg (3−, spin 1/2), 8.13 eV for O on Sn (4−), 2.47 eV for Mg on Sn (−, spin 1/2), 8.02 eV for O on Sn (3−, spin 1/2), 5.97 eV for O on Mg (2−), 3.50 eV for the Mg vacancy (−, spin 1/2), 4.06 eV for interstitial O (−, spin 1/2), 8.28 eV for Sn on O (2−), 9.51 eV for O on Sn (2−), 7.14 eV for Sn on O (−, spin 1/2), 7.48 eV for O on Mg (−, spin 1/2) and 11.00 eV for O on Sn (−, spin 1/2). Where a defect costs more at a greater charge, by these energies it never takes that charge with the Fermi level in the gap. For the Sn vacancy (3−) there is only a rough estimate from PBEsol, by which it would pin the Fermi level later. Mg on Sn (2−) has 6 O at 2.06 to 2.14 Å, where Sn had 6 O at 2.03 to 2.10 Å.", "HSE06 often falls short in a gap this wide. DD-RSH-CAM, a hybrid whose exact exchange follows the crystal's screening in r²SCAN, puts the band edges 6.2 eV apart, by our DFT code and without spin–orbit coupling. In oxides that is often 0.5 eV or more too wide. With its edges in place of HSE06's, the same defects would give a p-type limit of 3.07 eV and an n-type limit of 0.43 eV. In our tests on four oxides and nitrides, published n-type limits lay within about 0.2 eV of DD-RSH-CAM's, and three p-type ones between the two hybrids'.", "O on Mg (4+), O on Mg (3+) and O on Sn (2+) are left out, since each doesn't hold that charge here, and takes electrons from the valence band or from distant atoms. O on Sn (6−), O on Sn (5−), Mg on O (2−), Mg on O (−), Sn on O (4−) and Sn on O (3−) are left out, since each doesn't hold that charge here, and gives electrons to the conduction band or to distant atoms. Whether a defect holds a charge was tested only in PBEsol or r²SCAN, so a state that is left out might be held with the Fermi level between r²SCAN's band edge and HSE06's. The n-type limit lies beyond r²SCAN's own band edge, so such a state could pin the Fermi level sooner. A hole or an electron in a wide orbital that is made of a band's own states is taken to move with that band's edge from r²SCAN to HSE06. The formation energies above include that change, which is 0.20 eV for Sn on Mg (+, spin 1/2).", "The remaining notes are on the crystal's structure and ground state.", "The crystal lies 10 meV per atom above another structure of this formula, one from Alexandria in space group P4_122."]}, "run_times": {"this_property": ["Our DFT code, r²SCAN single point (14 atoms, 4×4×4 k-mesh): 9 s on 4 vCPUs (AMD EPYC).", "Our DFT code, HSE06 single point with band energies (14 atoms, 3×3×3 k-mesh, bands at 1 k-point): 14 s on 16 vCPUs (AMD EPYC).", "Our DFT code, r²SCAN single point with band energies (14 atoms, 5×5×5 k-mesh, bands at 4 k-points): 11 s on 4 vCPUs (AMD EPYC).", "Our DFT code, r²SCAN DFPT Γ-point phonons, permittivity and Born charges with their ground state (14 atoms, 4×4×4 k-mesh, further k-points of its own for the field's response): 23 s on 16 vCPUs (AMD EPYC).", "pydefect, finite-size charge corrections, 137 runs: 1 to 4 s each on 4 vCPUs, summing to 7.3 min.", "Our DFT code, r²SCAN DFPT permittivity and Born charges with their ground state (14 atoms, 4×4×4 k-mesh, further k-points of its own for the field's response): 10 s on 16 vCPUs (AMD EPYC).", "Our DFT code, RPA@r²SCAN dielectric matrix at one q-point with its ground state (14 atoms, 4 k-points, 674 empty bands, 150 eV screening cutoff): 13 s on 16 vCPUs (Intel Xeon).", "Our DFT code, DD-RSH-CAM single point (14 atoms, 3×3×3 k-mesh): 22 s on 16 vCPUs (AMD EPYC).", "Our DFT code, DD-RSH-CAM's screened stand-in single point with band energies (14 atoms, 3×3×3 k-mesh, bands at 1 k-point): 21 s on 16 vCPUs (Intel Xeon).", "Its runs, timed or not, include those on the perfect crystal, and any on an element, but not those behind its hull of competing phases."]}}